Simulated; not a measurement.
{"formula": "ZrS2", "space_group": "Fd-3m", "property": "lattice thermal conductivity", "of": {"temperature_K": 600}, "method": {"name": "the phonons' Boltzmann equation with three-phonon, four-phonon and isotope scattering, and wave-like tunnelling between branches, on forces from r²SCAN", "program": "The DFT code, phono3py 4.13 and FourPhonon 1.3, with our own scripts for the force constants", "known_error": "In our test of r²SCAN near 300 K on 7 crystals with such strongly damped phonons, it was typically a factor of 1.4 from the measured value, and mostly too low."}, "notes": ["The conductivity is a mean over directions, for the perfect lattice as it is at 0 K, whether or not that survives to this temperature.", "The force constants were fitted to the forces in 48 randomly displaced supercells, with Born charges found by perturbation theory with r²SCAN.", "The strongest bonds set the cubic forces' share, which says little of a loosely held atom.", "The carriers' medians are weighted by the heat that each mode carries, and that of the free path needn't be the product of the other two. These medians follow whichever modes still carry the heat, so more scattering can raise them.", "Branches are counted from the lowest at each wavevector.", "The phonons' mesh has 729 wavevectors, and a listed mode's share of the heat is that of all its equivalent wavevectors together. The modes nearest Γ also stand for the longer waves that the mesh misses, so their shares, and those of the lowest frequencies, depend on the mesh.", "Tunnelling between branches is in the conductivity, and is left out of the shares of the heat and of the medians.", "Wavevectors q are in the reciprocal axes of the conventional cell."], "caution": "Some of these results are doubtful; see the notes after them.", "values": {"conductivity_W_per_m_K": 2.4, "isotopically_pure_conductivity_W_per_m_K": 2.4, "conductivity_in_100_nm_grains_W_per_m_K": 1.7, "frequency_below_which_heat_is_carried_in_100_nm_grains_cm-1": {"50%": 50, "90%": 97}, "percent_of_heat_by_the_lowest_three_branches_in_100_nm_grains": 69, "lattice_thermal_diffusivity_mm2_per_s": 1.4, "isochoric_heat_capacity_MJ_per_m3_K": 1.69, "heat_carriers": {"median_free_path_nm": 24, "median_speed_km_per_s": 2.7, "median_lifetime_ps": 8.2, "percent_of_heat_capacity_that_carries_half_the_heat": 0.71}, "frequency_below_which_heat_is_carried_cm-1": {"50%": 41, "90%": 83}, "percent_of_heat_by_frequency_cm-1": {"0 to 20": 12, "20 to 40": 35, "40 to 60": 22, "60 to 80": 16, "80 to 100": 10, "100 to 120": 1, "over 120": 4}, "percent_of_heat_by_branch": {"1": 20, "2": 32, "3": 26, "4": 8, "5": 4, "6": 5, "7 to 36": 6}, "modes_that_carry_the_most_heat": [{"branch": 3, "at": "q = (1/9, 1/9, 1/9)", "equivalent_wavevectors": 8, "frequency_cm-1": 31, "speed_km_per_s": 4.9, "lifetime_ps": 27, "percent_of_heat": 9.5}, {"branch": 3, "at": "q = (2/9, 0, 0)", "equivalent_wavevectors": 6, "frequency_cm-1": 31, "speed_km_per_s": 4.3, "lifetime_ps": 41, "percent_of_heat": 7.7}, {"branch": 1, "at": "q = (1/9, 1/9, 1/9)", "equivalent_wavevectors": 8, "frequency_cm-1": 15, "speed_km_per_s": 2.3, "lifetime_ps": 80, "percent_of_heat": 6.0}, {"branch": 2, "at": "q = (1/9, 1/9, 1/9)", "equivalent_wavevectors": 8, "frequency_cm-1": 15, "speed_km_per_s": 2.3, "lifetime_ps": 80, "percent_of_heat": 6.0}, {"branch": 2, "at": "q = (1/3, 1/9, 1/9)", "equivalent_wavevectors": 24, "frequency_cm-1": 32, "speed_km_per_s": 2.9, "lifetime_ps": 13, "percent_of_heat": 3.4}, {"branch": 3, "at": "q = (1/3, 1/9, 1/9)", "equivalent_wavevectors": 24, "frequency_cm-1": 51, "speed_km_per_s": 3.2, "lifetime_ps": 7.6, "percent_of_heat": 2.4}, {"branch": 1, "at": "q = (2/9, 2/9, 0)", "equivalent_wavevectors": 12, "frequency_cm-1": 22, "speed_km_per_s": 2.1, "lifetime_ps": 33, "percent_of_heat": 2.4}, {"branch": 2, "at": "q = (2/9, 0, 0)", "equivalent_wavevectors": 6, "frequency_cm-1": 22, "speed_km_per_s": 2.8, "lifetime_ps": 30, "percent_of_heat": 2.3}], "heat_capacity_weighted_anharmonic_linewidth_percent_of_frequency": 7.1, "cubic_forces_at_classical_thermal_displacements_percent_of_harmonic": 25, "four_phonon_percent_of_heat_carrying_phonons_scattering": 13, "tunnelling_percent_of_conductivity": 17}, "structure": {"origin_choice": 2, "cell": {"a": 10.471}, "sites": [["Zr", "16c", 0, 0, 0], ["S", "32e", 0.2455, 0.2455, 0.2455]], "relaxed_in": "r²SCAN", "starting_structure": "a calculated one from the Alexandria database"}, "ground_state": {"method": "r²SCAN", "program": "dft", "energy_above_hull_meV_per_atom": 8, "magnetic_order": "none"}, "notes_on_the_results": {"notes": ["The conductivity would be 13% higher without four-phonon scattering, and unchanged in the relaxation-time approximation.", "Our own correction for the longest sound waves, which phono3py's mesh samples poorly, gives 13% of the conductivity.", "The grains' walls are taken to scatter every phonon. The conductivity in grains includes 0.39 W/(m K) of tunnelling, which was calculated again with the walls' scattering added to the modes' widths.", "Tunnelling isn't calculated again for the mean values without four-phonon scattering and with one isotope of each element, but is held at 0.40 W/(m K).", "By the fitted force constants, the lowest optical mode at Γ is 60 cm⁻¹, with 83% of its kinetic energy on Zr and 17% on S; and the lowest mode of the waves that double the cell, at L, is 37 cm⁻¹, moving the atoms mostly across the wavevector, with 66% of its kinetic energy on Zr and 34% on S. Under 40 cm⁻¹ the fit can be off by tens of cm⁻¹, and can hide a weak instability. A mode can be low because its atoms are heavy, so these shares needn't show which atom is held most loosely.", "At 600 K its phonons are strongly damped. Heat then also shifts their frequencies, which is left out, and can change the value by a third or more.", "A separate calculation of its harmonic spectrum, by frozen waves, found no imaginary mode at its own wavevectors.", "The remaining notes are on the crystal's structure and ground state.", "The crystal lies 8 meV per atom above another structure of this formula, one from the Materials Project in space group P-3m1.", "At its size, the gap in r²SCAN is typically 20 to 40% too narrow, by our tests, and can be under half the real one."]}, "run_times": {"this_property": ["Drawing of randomly displaced supercells: 1 s on 4 vCPUs (AMD EPYC).", "r²SCAN single point, 52 runs: from 4 s (36 atoms, 9 k-points) to 26 s (48 atoms, 12 k-points) on 16 vCPUs, summing to 9.0 min.", "r²SCAN DFPT permittivity and Born charges with their ground state (12 atoms, 5×5×5 k-mesh, further k-points of its own for the field's response): 8 s on 16 vCPUs (AMD EPYC).", "phono3py and FourPhonon, phonon Boltzmann transport with three-phonon scattering and randomly sampled four-phonon processes, after a fit of force constants to given forces (12 atoms, 729 three-phonon q-points): 51 s on 16 vCPUs (AMD EPYC).", "Together these used 2.7 vCPU-hours."]}}